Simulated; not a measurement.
{"formula": "Ca4Ti3O10", "space_group": "Pbca", "property": "phonon spectrum", "method": {"name": "harmonic phonons by finite displacements in r²SCAN", "program": "The DFT code for the forces and phonopy 4.13 for the interpolation, with our own scripts for the force constants and sums", "known_error": "In our tests of r²SCAN on insulators without moments, the highest optical frequency at Γ, without any longitudinal shift, was typically 1.3% from the measured one (91 crystals) and the entropy at 298 K 1.2% (62), with nine in ten within about 6 and 4%, but one soft polar mode was 30% too low."}, "notes": ["The force constants are from frozen waves at 8 distinct wavevectors, on a superlattice that is at least 10 Å across.", "The LO–TO splitting is from Born charges and ε∞ found by perturbation theory with r²SCAN.", "The sums over the modes are given whether or not the crystal survives to each temperature, and leave out anharmonicity and thermal expansion.", "An instability between the calculated wavevectors could be missed, as could a weak one to a uniform strain.", "The Debye temperature is that of a Debye spectrum with the same mean frequency, and can lie far from the usual one, which rests on the sound waves.", "The dispersion's lines are in the reciprocal axes of the conventional cell, and run from Γ up to the wave that doubles the primitive cell. A point with * is interpolated, which is least sure for the lowest branches, and can make a real mode imaginary. At ζ = 0 the longitudinal modes have their shift for that direction. Only the lowest and the highest modes are listed, and … stands for the rest.", "Wavevectors q are in the reciprocal axes of the conventional cell.", "The remaining notes are on the crystal's structure and ground state.", "The gap in r²SCAN is typically 20 to 30% too narrow, by our tests."], "structure": {"cell": {"a": 5.392, "b": 5.453, "c": 27.007}, "sites": [["Ca", "8c", 0.0056, 0.0391, 0.4304], ["Ca", "8c", 0.0073, 0.5408, 0.7949], ["Ti", "4a", 0, 0, 0], ["Ti", "8c", 0.0005, 0.0082, 0.8578], ["O", "8c", 0.0644, 0.5193, 0.2877], ["O", "8c", 0.0736, 0.5175, 0.5704], ["O", "8c", 0.2104, 0.7125, 0.1512], ["O", "8c", 0.2107, 0.7081, 0.8692], ["O", "8c", 0.2093, 0.7095, 0.9891]], "relaxed_in": "r²SCAN", "starting_structure": "a calculated one from the Materials Project"}, "values": {"has_imaginary_modes": false, "highest_frequency_cm-1": 809, "optical_frequencies_at_gamma_cm-1": [44, 47, 54, 62, 64, 65, 69, 76, 94, 94, 94, 111, 112, 113, 116, 126, 133, 134, 141, 142, 145, 145, 145, 148, 157, 158, 158, 158, 159, 161, 164, 168, 169, 170, 170, 171, 172, 174, 174, 175, 177, 180, 182, 183, 184, 185, 185, 190, 190, 191, 193, 195, 196, 198, 203, 208, 209, 211, 213, 215, 217, 218, 219, 219, 223, 225, 226, 227, 229, 230, 237, 237, 239, 240, 243, 243, 244, 245, 248, 248, 251, 252, 260, 261, 262, 267, 269, 270, 274, 276, 276, 277, 277, 278, 289, 292, 298, 298, 303, 304, 305, 307, 312, 314, 315, 316, 316, 318, 321, 323, 325, 328, 329, 335, 337, 337, 338, 338, 344, 345, 356, 359, 369, 370, 383, 386, 387, 389, 400, 401, 411, 415, 416, 421, 433, 436, 442, 443, 446, 449, 450, 451, 452, 460, 461, 465, 471, 471, 472, 472, 472, 474, 478, 480, 480, 484, 485, 487, 491, 492, 493, 496, 499, 499, 500, 503, 507, 516, 517, 517, 519, 519, 519, 521, 521, 521, 523, 524, 535, 537, 539, 540, 543, 544, 550, 550, 553, 554, 659, 663, 717, 735, 751, 756, 769, 785, 785, 801, 801, 807, 807], "frequencies_at_zone_boundary_cm-1": {"q = (0, 0, 1/2)": [30, 30, 30, 30, 52, 52, 54, 54, 64, 64, 85, 85, 87, 87, 113, 113, 121, 121, 136, 136, 136, 136, 145, 145, 148, 148, 150, 150, 155, 155, 160, 160, 162, 162, 167, 167, 168, 168, 172, 172, 174, 174, 176, 176, 177, 177, 186, 186, 186, 186, 188, 188, 190, 190, 201, 201, 203, 203, 207, 207, 215, 215, 217, 217, 219, 219, 221, 221, 227, 227, 230, 230, 236, 236, 237, 237, 242, 242, 243, 243, 243, 243, 253, 253, 254, 254, 262, 262, 270, 270, 274, 274, 276, 276, 278, 278, 289, 289, 296, 296, 302, 302, 306, 306, 307, 307, 313, 313, 320, 320, 320, 320, 324, 324, 333, 333, 336, 336, 340, 340, 341, 341, 357, 357, 370, 370, 385, 385, 387, 387, 400, 400, 412, 412, 416, 416, 435, 435, 442, 442, 447, 447, 450, 450, 455, 455, 467, 467, 470, 470, 471, 471, 473, 473, 475, 475, 483, 483, 487, 487, 490, 490, 494, 494, 498, 498, 499, 499, 504, 504, 517, 517, 519, 519, 519, 519, 521, 521, 523, 523, 537, 537, 538, 538, 543, 543, 550, 550, 554, 554, 661, 661, 719, 719, 754, 754, 770, 770, 785, 785, 801, 801, 807, 807], "q = (1/2, 0, 0)": [80, 80, 82, 82, 106, 106, 108, 108, 115, 115, 119, 119, 126, 126, 128, 128, 132, 132, 137, 137, 139, 139, 141, 141, 141, 141, 154, 154, 162, 162, 162, 162, 167, 167, 176, 176, 179, 179, 182, 182, 189, 189, 189, 189, 195, 195, 197, 197, 198, 198, 200, 200, 202, 202, 204, 204, 215, 215, 229, 229, 231, 231, 233, 233, 236, 236, 239, 239, 243, 243, 248, 248, 251, 251, 254, 254, 256, 256, 261, 261, 265, 265, 268, 268, 279, 279, 290, 290, 297, 297, 301, 301, 310, 310, 311, 311, 312, 312, 318, 318, 322, 322, 327, 327, 327, 327, 329, 329, 333, 333, 339, 339, 354, 354, 355, 355, 356, 356, 359, 359, 365, 365, 369, 369, 370, 370, 377, 377, 380, 380, 383, 383, 389, 389, 391, 391, 399, 399, 400, 400, 409, 409, 416, 416, 420, 420, 420, 420, 448, 448, 452, 452, 476, 476, 477, 477, 490, 490, 493, 493, 499, 499, 499, 499, 507, 507, 508, 508, 517, 517, 517, 517, 523, 523, 523, 523, 526, 526, 529, 529, 535, 535, 536, 536, 542, 542, 542, 542, 587, 587, 588, 588, 774, 774, 775, 775, 784, 784, 785, 785, 792, 792, 792, 792], "q = (1/2, 1/2, 0)": [81, 81, 81, 81, 88, 88, 88, 88, 102, 102, 102, 102, 111, 111, 111, 111, 127, 127, 127, 127, 135, 135, 135, 135, 140, 140, 140, 140, 148, 148, 148, 148, 158, 158, 158, 158, 161, 161, 161, 161, 168, 168, 168, 168, 173, 173, 173, 173, 178, 178, 178, 178, 189, 189, 189, 189, 211, 211, 211, 211, 223, 223, 223, 223, 234, 234, 234, 234, 238, 238, 238, 238, 249, 249, 249, 249, 260, 260, 260, 260, 268, 268, 268, 268, 276, 276, 276, 276, 281, 281, 281, 281, 295, 295, 295, 295, 309, 309, 309, 309, 318, 318, 318, 318, 321, 321, 321, 321, 330, 330, 330, 330, 340, 340, 340, 340, 357, 357, 357, 357, 362, 362, 362, 362, 370, 370, 370, 370, 375, 375, 375, 375, 398, 398, 398, 398, 417, 417, 417, 417, 442, 442, 442, 442, 459, 459, 459, 459, 465, 465, 465, 465, 475, 475, 475, 475, 488, 488, 488, 488, 492, 492, 492, 492, 504, 504, 504, 504, 510, 510, 510, 510, 517, 517, 517, 517, 526, 526, 526, 526, 544, 544, 544, 544, 569, 569, 569, 569, 574, 574, 574, 574, 749, 749, 749, 749, 767, 767, 767, 767, 776, 776, 776, 776], "q = (1/2, 1/2, 1/2)": [81, 81, 81, 81, 88, 88, 88, 88, 102, 102, 102, 102, 111, 111, 111, 111, 127, 127, 127, 127, 135, 135, 135, 135, 140, 140, 140, 140, 148, 148, 148, 148, 159, 159, 159, 159, 160, 160, 160, 160, 171, 171, 171, 171, 172, 172, 172, 172, 177, 177, 177, 177, 189, 189, 189, 189, 211, 211, 211, 211, 222, 222, 222, 222, 233, 233, 233, 233, 243, 243, 243, 243, 245, 245, 245, 245, 260, 260, 260, 260, 272, 272, 272, 272, 272, 272, 272, 272, 287, 287, 287, 287, 290, 290, 290, 290, 306, 306, 306, 306, 318, 318, 318, 318, 322, 322, 322, 322, 332, 332, 332, 332, 340, 340, 340, 340, 359, 359, 359, 359, 361, 361, 361, 361, 371, 371, 371, 371, 374, 374, 374, 374, 394, 394, 394, 394, 421, 421, 421, 421, 441, 441, 441, 441, 459, 459, 459, 459, 467, 467, 467, 467, 472, 472, 472, 472, 490, 490, 490, 490, 490, 490, 490, 490, 505, 505, 505, 505, 511, 511, 511, 511, 516, 516, 516, 516, 526, 526, 526, 526, 544, 544, 544, 544, 569, 569, 569, 569, 574, 574, 574, 574, 749, 749, 749, 749, 767, 767, 767, 767, 776, 776, 776, 776], "q = (1/2, 0, 1/2)": [81, 81, 81, 81, 108, 108, 108, 108, 115, 115, 115, 115, 128, 128, 128, 128, 135, 135, 135, 135, 138, 138, 138, 138, 148, 148, 148, 148, 161, 161, 161, 161, 172, 172, 172, 172, 181, 181, 181, 181, 189, 189, 189, 189, 196, 196, 196, 196, 198, 198, 198, 198, 204, 204, 204, 204, 223, 223, 223, 223, 231, 231, 231, 231, 238, 238, 238, 238, 245, 245, 245, 245, 253, 253, 253, 253, 259, 259, 259, 259, 264, 264, 264, 264, 286, 286, 286, 286, 300, 300, 300, 300, 309, 309, 309, 309, 315, 315, 315, 315, 325, 325, 325, 325, 328, 328, 328, 328, 335, 335, 335, 335, 354, 354, 354, 354, 358, 358, 358, 358, 369, 369, 369, 369, 372, 372, 372, 372, 382, 382, 382, 382, 392, 392, 392, 392, 398, 398, 398, 398, 413, 413, 413, 413, 420, 420, 420, 420, 450, 450, 450, 450, 477, 477, 477, 477, 492, 492, 492, 492, 499, 499, 499, 499, 507, 507, 507, 507, 517, 517, 517, 517, 523, 523, 523, 523, 528, 528, 528, 528, 536, 536, 536, 536, 542, 542, 542, 542, 588, 588, 588, 588, 774, 774, 774, 774, 785, 785, 785, 785, 792, 792, 792, 792], "q = (0, 1/2, 0)": [95, 95, 98, 98, 104, 104, 105, 105, 118, 118, 121, 121, 124, 124, 125, 125, 130, 130, 136, 136, 141, 141, 144, 144, 147, 147, 152, 152, 154, 154, 157, 157, 164, 164, 166, 166, 174, 174, 179, 179, 189, 189, 192, 192, 198, 198, 202, 202, 211, 211, 212, 212, 214, 214, 218, 218, 231, 231, 233, 233, 234, 234, 237, 237, 242, 242, 243, 243, 251, 251, 254, 254, 255, 255, 259, 259, 269, 269, 270, 270, 279, 279, 282, 282, 284, 284, 289, 289, 298, 298, 298, 298, 302, 302, 306, 306, 313, 313, 319, 319, 322, 322, 322, 322, 328, 328, 331, 331, 335, 335, 338, 338, 344, 344, 344, 344, 345, 345, 352, 352, 360, 360, 366, 366, 369, 369, 370, 370, 384, 384, 384, 384, 388, 388, 393, 393, 402, 402, 405, 405, 415, 415, 416, 416, 432, 432, 433, 433, 450, 450, 453, 453, 471, 471, 472, 472, 495, 495, 496, 496, 500, 500, 502, 502, 506, 506, 507, 507, 510, 510, 511, 511, 519, 519, 520, 520, 530, 530, 532, 532, 532, 532, 535, 535, 536, 536, 540, 540, 586, 586, 588, 588, 776, 776, 777, 777, 786, 786, 786, 786, 787, 787, 788, 788], "q = (0, 1/2, 1/2)": [97, 97, 97, 97, 104, 104, 104, 104, 119, 119, 119, 119, 124, 124, 124, 124, 135, 135, 135, 135, 141, 141, 141, 141, 150, 150, 150, 150, 157, 157, 157, 157, 164, 164, 164, 164, 175, 175, 175, 175, 191, 191, 191, 191, 199, 199, 199, 199, 212, 212, 212, 212, 218, 218, 218, 218, 230, 230, 230, 230, 237, 237, 237, 237, 240, 240, 240, 240, 250, 250, 250, 250, 259, 259, 259, 259, 271, 271, 271, 271, 279, 279, 279, 279, 286, 286, 286, 286, 298, 298, 298, 298, 308, 308, 308, 308, 315, 315, 315, 315, 323, 323, 323, 323, 326, 326, 326, 326, 338, 338, 338, 338, 344, 344, 344, 344, 349, 349, 349, 349, 362, 362, 362, 362, 372, 372, 372, 372, 381, 381, 381, 381, 391, 391, 391, 391, 405, 405, 405, 405, 415, 415, 415, 415, 433, 433, 433, 433, 451, 451, 451, 451, 472, 472, 472, 472, 495, 495, 495, 495, 501, 501, 501, 501, 507, 507, 507, 507, 510, 510, 510, 510, 519, 519, 519, 519, 530, 530, 530, 530, 533, 533, 533, 533, 538, 538, 538, 538, 587, 587, 587, 587, 777, 777, 777, 777, 786, 786, 786, 786, 787, 787, 787, 787]}, "dispersion_cm-1": {"(ζ, 0, 0)": {"ζ = 0": [0, 0, 0, 44, 47, 62, 64, 65, 69, 75, 87, 94, 94, 94, 111, 113, 116, 126, "…", 785, 801, 801, 807, 807], "ζ = 1/4*": [56, 70, 71, 84, 87, 91, 97, 104, 110, 111, 111, 124, 128, 128, 130, "…", 786, 802, 804, 808, 809], "ζ = 1/2": [80, 80, 82, 82, 106, 106, 108, 108, 115, 115, 119, 119, 126, 126, 128, 128, 132, 132, 137, 137, 139, 139, 141, 141, 141, 141, 154, 154, 162, 162, "…", 775, 775, 784, 784, 785, 785, 792, 792, 792, 792]}, "(0, ζ, 0)": {"ζ = 0": [0, 0, 0, 44, 47, 54, 62, 65, 69, 75, 85, 94, 94, 95, 111, 112, 113, "…", 785, 801, 801, 807, 807], "ζ = 1/4*": [65, 70, 71, 86, 88, 89, 94, 108, 110, 111, 117, 118, 123, 124, 124, "…", 786, 801, 803, 808, 808], "ζ = 1/2": [95, 95, 98, 98, 104, 104, 105, 105, 118, 118, 121, 121, 124, 124, 125, 125, 130, 130, 136, 136, 141, 141, 144, 144, 147, 147, 152, 152, 154, 154, "…", 777, 777, 786, 786, 786, 786, 787, 787, 788, 788]}, "(0, 0, ζ)": {"ζ = 0": [0, 0, 0, 44, 47, 54, 62, 64, 65, 69, 76, 94, 94, 94, 111, 112, 113, 116, "…", 785, 801, 801, 807, 807], "ζ = 1/4*": [15, 15, 26, 41, 42, 54, 57, 63, 64, 76, 77, 80, 92, 92, 112, "…", 785, 785, 801, 801, 807, 807], "ζ = 1/2": [30, 30, 30, 30, 52, 52, 54, 54, 64, 64, 85, 85, 87, 87, 113, 113, 121, 121, 136, 136, 136, 136, 145, 145, 148, 148, 150, 150, 155, 155, "…", 754, 754, 770, 770, 785, 785, 801, 801, 807, 807]}}, "density_of_states": {"bin_width_cm-1": 50, "percent_of_modes": [0, 3, 10, 12, 12, 10, 11, 8, 6, 8, 11, 2, 1, 0, 0, 5, 1]}, "mean_frequency_cm-1": 341, "mean_frequency_by_element_cm-1": {"Ca": 209, "Ti": 305, "O": 405}, "debye_temperature_of_the_mean_frequency_K": 655, "widest_gap_cm-1": 54, "branch_groups": [{"branches": 192, "range_cm-1": [0, 663], "kinetic_energy_percent": {"O": 57, "Ca": 25, "Ti": 18}}, {"branches": 12, "range_cm-1": [717, 809], "kinetic_energy_percent": {"O": 92}}], "zero_point_energy_meV_per_atom": 63.5, "vibrational_free_energy_meV_per_atom": {"50 K": 63, "100 K": 62, "200 K": 54, "298 K": 38, "600 K": -48, "1000 K": -217}, "vibrational_entropy_J_per_K_mol_atoms": {"50 K": 0.8, "100 K": 3.9, "200 K": 12.0, "298 K": 19.1, "600 K": 34.3, "1000 K": 46.5}, "isochoric_heat_capacity_J_per_K_mol_atoms": {"50 K": 2.2, "100 K": 7.6, "200 K": 15.7, "298 K": 19.6, "600 K": 23.3, "1000 K": 24.3}, "isochoric_specific_heat_at_298_K_J_per_g_K": 0.718, "mean_on_site_force_constant_N_per_m": {"Ca": 124, "Ti": 331, "O": 182}, "rms_displacement_along_one_axis_at_298_K_Å": {"Ca": 0.085, "Ti": 0.068, "O": 0.082}, "rms_displacement_along_one_axis_at_0_K_Å": {"Ca": 0.049, "Ti": 0.04, "O": 0.057}, "rms_displacement_by_axis_at_298_K_Å": {"Ca": {"a": 0.087, "b": 0.091, "c": 0.077}, "Ti": {"a": 0.068, "b": 0.067, "c": 0.069}, "O": {"a": 0.081, "b": 0.084, "c": 0.08}}}, "measured": ["Measured: heat capacity 19.868 J/(K·mol of atoms) (298 K).", "Measured: heat capacity 337.76 J/(mol K) (298 K).", "Measured: standard entropy 328.44 J/(mol K) (298 K).", "Measured: standard entropy 328.6 J/(mol K) (298 K)."], "ground_state": {"method": "r²SCAN", "program": "dft", "energy_above_hull_meV_per_atom": 7, "magnetic_order": "none"}, "notes_on_the_results": {"notes": ["The optical frequencies at Γ are without the shift of the longitudinal modes, which takes none above the highest.", "The zone's boundary is listed only where a wave doubles the cell. The softest mode there has 40% of its kinetic energy on Ti, 34% on Ca and 26% on O, and moves the atoms mostly along a. Ti moves furthest."]}, "run_times": {"this_property": ["r²SCAN single point, 240 runs: from 73 s (68 atoms, 64 k-points) to 8.8 min (136 atoms, 32 k-points) on 16 vCPUs (AMD EPYC), summing to 17 h.", "r²SCAN DFPT permittivity and Born charges with their ground state (68 atoms, 25 k-points, further k-points of its own for the field's response): 2.8 min on 16 vCPUs (AMD EPYC).", "phonopy, phonon spectrum and thermal properties from given force constants (68 atoms): 19 s on 4 vCPUs (AMD EPYC).", "phonopy, phonon density of states from given force constants (68 atoms): 6 s on 4 vCPUs (AMD EPYC).", "phonopy, phonon dispersion from given force constants (68 atoms): 4 s on 4 vCPUs (AMD EPYC).", "Together these used 265 vCPU-hours."]}}